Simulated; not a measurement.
{"formula": "Pt4B", "space_group": "P4/nmm", "property": "orbital make-up of the electronic states", "method": {"name": "r²SCAN, with Löwdin's projections of the states", "program": "our DFT code", "known_error": "In our tests on 61 crystals, our DFT code and VASP agreed within 0.05 eV on a centre and 1 point on a share nine times in ten, but another choice of orbitals often changes a share by 10 to 60% of itself, and typically moves a centre by 0.1 eV, or by 0.3 for an early metal's d and 0.7 for a metal's p."}, "notes": ["Our DFT code projects the states on free atoms' orbitals, made orthogonal by Löwdin's method, and our own script averages over energy, so counts and shares are approximate.", "A shell's centre is the mean energy of the middle 80% of its filled states, over all its element's atoms, and its marks are the means around their 10% and 90% points. Its count includes its share of the bonds, so a formally empty shell has one too.", "Energies are from the Fermi level, and states are counted down to −12 eV, or −17 for B 2p. A shell may have gaps between its marks, so its centre is a mean and needn't be a level. Weight in a distant band can pull a mark far out, and the centre too.", "Densities of states are of both spins, and are converged to about 5%, except beside narrow peaks and in dips. Those at the Fermi level are averaged over about 0.1 eV, so beside a steep edge they take in its tail.", "The rest of the states lies in shells that aren't named, such as most elements' outer s, or in no orbital, as between the atoms. Most metals' empty p shells aren't projected on, so their neighbours' counts and shares take in part of that weight.", "These states are calculated without spin–orbit coupling, which would split Pt 5d."], "values": {"filled_shells": {"Pt 5d": {"electrons_per_atom": 8.9, "centre_eV": -3.64, "lower_mark_eV": -6.5, "upper_mark_eV": -1.0}, "B 2p": {"electrons_per_atom": 2.5, "centre_eV": -5.45, "lower_mark_eV": -7.7, "upper_mark_eV": -1.8}}, "states_at_the_fermi_level_per_eV_per_atom": 0.54, "mean_states_per_eV_per_atom_in_ranges_from_the_fermi_level": {"−1.5 to 0 eV": 0.89, "−0.3 to 0 eV": 0.57, "0 to 0.3 eV": 0.53, "0 to 1.5 eV": 0.36}, "shares_at_the_fermi_level_percent": {"Pt 5d": 81, "B 2p": 5, "the rest": 14}, "states_at_the_fermi_level_per_eV_per_atom_of_its_element": {"Pt 5d": 0.55, "B 2p": 0.12}}, "structure": {"origin_choice": 2, "cell": {"a": 3.815, "c": 9.567}, "sites": [["Pt", "2a", 0.75, 0.25, 0], ["Pt", "2c", 0.25, 0.25, 0.4953], ["Pt", "4f", 0.75, 0.25, 0.2774], ["B", "2c", 0.25, 0.25, 0.1442]], "relaxed_in": "r²SCAN", "starting_structure": "a calculated one from the Open Quantum Materials Database"}, "ground_state": {"method": "r²SCAN", "program": "our DFT code", "energy_above_hull_meV_per_atom": 61, "magnetic_order": "none"}, "repeats": [{"of": "the analysis of the shells", "report": ["Our own script projected VASP's r²SCAN states of our DFT code's structure on free atoms' orbitals, made orthogonal by Löwdin's method, so counts and shares are approximate.", "Filled states per atom, of the shells that this analysis covers, with their centre, and in brackets their mean energies around the 10% and the 90% mark: Pt 5d, 8.9 electrons at −3.63 eV (−6.46 to −0.95); B 2p, 2.5 electrons at −5.45 eV (−7.69 to −1.81).", "Energies are from the Fermi level, and states are counted down to −12 eV, or −17 for B 2p. A shell may have gaps between its marks, and a little weight in a distant band can pull either one far out."]}, {"of": "the analysis of the Fermi level", "report": ["Our own script projected VASP's r²SCAN states of our DFT code's structure on free atoms' orbitals, made orthogonal by Löwdin's method, so counts and shares are approximate.", "States at the Fermi level, per eV and per atom of each element: Pt 5d 0.539 and B 2p 0.122. So the states there are 81% Pt 5d, 5% B 2p and 14% in other orbitals.", "All the states, of both spins, per eV and atom: 0.533 at the Fermi level. Below it they average 0.572 over 0.3 eV and 0.891 over 1.5 eV, and above it 0.527 and 0.363.", "Within 1.5 eV of the Fermi level, and averaged over about 0.1 eV, that density is highest (1.15) at −0.55 eV. It is lowest (0.23) at the upper end of that range."]}], "notes_on_the_results": {"notes": ["Within 1.5 eV of the Fermi level the density of states, per eV and atom and averaged over about 0.1 eV, is highest (1.15) at −0.55 eV. Within 1.5 eV of the Fermi level it is lowest (0.23) at the upper end of that range.", "The remaining notes are on the crystal's structure and ground state.", "Another structure of this formula, one from our own calculations in space group Pmma, lies 44 meV per atom below the crystal."]}, "run_times": {"this_property": ["Our DFT code, r²SCAN single point with density of states (10 atoms, 324 k-points, 2,023-point k-mesh for the density of states): 16 s on 16 vCPUs (AMD EPYC)."]}}